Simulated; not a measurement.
{"formula": "ScMg2In", "space_group": "P4/mmm", "property": "Bader charges", "method": {"name": "r²SCAN, with Bader's analysis of the density", "program": "our DFT code", "known_error": "In our tests on over 100 crystals, our DFT code's and VASP's mean charges of an element differed by 0.01 e in the median, and by about 0.3 e at most, in perchlorates, where our DFT code's match a calculation with all the electrons."}, "notes": ["A Bader charge is not an oxidation state: in a salt it's usually smaller, and in an alloy it also counts how the atoms share the space.", "Our own script averages the atoms' charges, and gives any maximum of the density on a bond between two like atoms of a non-metal or metalloid to those atoms.", "Electrons between the atoms, as in an electride, count as an atom's unless the density has a maximum there."], "structure": {"cell": {"a": 4.368, "c": 4.607}, "sites": [["Sc", "1a", 0, 0, 0], ["Mg", "2e", 0, 0.5, 0.5], ["In", "1c", 0.5, 0.5, 0]], "relaxed_in": "r²SCAN", "starting_structure": "a calculated one from the Alexandria database"}, "values": {"mean_charges_e": {"Sc": 1.22, "Mg": 0.75, "In": -2.71}, "mean_basin_volumes_Å3": {"Sc": 14.9, "Mg": 13.8, "In": 45.5}}, "ground_state": {"method": "r²SCAN", "program": "our DFT code", "energy_above_hull_meV_per_atom": 0, "magnetic_order": "none"}, "notes_on_the_results": {"notes": ["The remaining notes are on the crystal's structure and ground state.", "The crystal's relaxation began in space group Pmmm with 4 atoms in the primitive cell, and ended within 0.03 Å of the higher symmetry of space group P4/mmm."]}, "run_times": {"this_property": ["Our DFT code, r²SCAN single point with Bader charges (4 atoms, 2,420 k-points): 34 s on 4 vCPUs (AMD EPYC)."]}}